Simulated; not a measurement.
{"formula": "ScTeSe", "space_group": "Cmcm", "property": "surface energy and work function", "of": {"face": "(0 1 0)", "termination": "Te, with ScSe at 2.22 Å beneath it as cut"}, "method": {"name": "r²SCAN+rVV10 on a slab", "program": "dft", "known_error": "In our r²SCAN tests, work functions were 0.2 eV too low on average and up to 0.7 (37 faces of 16 crystals), and five elements' mean surface energies within 21% of measurement; compounds' are untested."}, "notes": ["The surface stress is rough: in our test on one face of a metal, it went from 0.8 to 1.9 N/m with the mesh and the thickness.", "The cut breaks 9.2 Te–Te (2.90 Å) bonds per nm², for the two new faces together.", "The slab is bare and stoichiometric. A learned potential (PET-OMat) chose its cut and starting positions, from which r²SCAN+rVV10 relaxed it, with its middle held. A reconstruction may have been missed, and no other thickness was tried.", "The values leave out spin–orbit coupling."], "structure": {"cell": {"a": 4.023, "b": 14.558, "c": 5.429}, "sites": [["Sc", "4c", 0, 0.1854, 0.25], ["Te", "4c", 0, 0.5355, 0.25], ["Se", "4c", 0, 0.81, 0.25]], "relaxed_in": "r²SCAN+rVV10", "starting_structure": "a calculated one from the Alexandria database", "slab": {"atoms": 12, "thickness_A": 14.6, "surface_cell": {"a": 4.02, "b": 5.43, "gamma": 90.0}}}, "values": {"surface_energy_J_per_m2": 0.74, "work_function_eV": 6.36, "tensile_surface_stress_averaged_over_directions_N_per_m": 1.5, "outer_atoms_move_out_from_slab_middle_A": {"Te": -0.03}}, "ground_state": {"method": "r²SCAN+rVV10", "program": "dft", "energy_above_hull_meV_per_atom": 68, "magnetic_order": "none"}, "run_times": {"this_property": ["The learned potential PET-OMat, first guess at the structure, which DFT may not use (6 atoms): 14 s on 4 vCPUs (Intel Xeon).", "The learned potential PET-OMat, screening and relaxations of candidate slabs, 3 runs (at most 112 atoms): from 37 s (1 face) to 2.8 min (15 faces) on 16 vCPUs (AMD EPYC), summing to 4.5 min.", "r²SCAN+rVV10 relaxation in a fixed cell (18 atoms, 45 k-points, cell with vacuum, 8 steps): 2.7 min on 4 vCPUs (Intel Xeon 6975P-C).", "r²SCAN+rVV10 relaxation in a fixed cell (24 atoms, 36 k-points, cell with vacuum, 6 steps): 86 s on 16 vCPUs (Intel Xeon).", "r²SCAN+rVV10 single point, 4 runs: from 40 s (6 atoms, 1,260 k-points) to 2.6 min (18 atoms, 112 k-points, cell with vacuum) on 4 vCPUs, summing to 6.2 min.", "r²SCAN+rVV10 single point with band energies (18 atoms, 112 k-points, bands at 32 k-points, cell with vacuum): 55 s on 16 vCPUs (AMD EPYC).", "r²SCAN+rVV10 relaxation in a fixed cell (12 atoms, 63 k-points, cell with vacuum, 3 steps): 12 s on 16 vCPUs (AMD EPYC).", "r²SCAN+rVV10 single point, 2 runs: 10 s (12 atoms, 140 k-points, cell with vacuum) and 13 s (6 atoms, 1,260 k-points) on 16 vCPUs (AMD EPYC).", "Together these used 2.6 vCPU-hours.", "These runs were for 3 cuts of its faces together."]}}